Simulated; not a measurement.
{"formula": "Ca2Cu3ZnAl4", "space_group": "P-4m2", "property": "relaxed structure and formation energy", "method": {"name": "r²SCAN", "program": "dft", "known_error": "On alloys and other crystals with few anions or none in our tests, it missed measured formation enthalpies by 0.05 eV per atom and volumes by 1.5% on average. Its competing phases and elements may have used any of our builds. Put on one zero, their energies agreed within 0.13 meV per atom in nine of ten, but about one magnetic run in fifty ended in another state."}, "notes": ["A learned potential took the relaxation's first steps, and DFT finished it. No distortion of lower symmetry was looked for, except any that an order of spins or orbitals brings, so the crystal may be unstable against one.", "The hull is built from a list of measured and predicted phases of these elements, in the same method. Most of those were relaxed by a learned potential and then loosely by DFT, which in a few left the potential's cell as it was.", "In our tests the cohesive energies of 22 transition metals missed by 0.4 eV per atom on average, and a compound carries its elements' errors in proportion.", "The states at the Fermi level are averaged over about 0.1 eV.", "A label such as Cu1 counts that element's sites, in the structure's order.", "The formation energy is relative to fcc Ca, fcc Cu, hcp Zn and fcc Al.", "Our list of phases has no other structure of this formula, so none was compared."], "values": {"formation_energy_eV_per_atom": -0.282, "energy_above_hull_meV_per_atom": 67, "cohesive_energy_eV_per_atom": 3.45, "band_gap_eV": 0.0, "states_at_fermi_level_per_eV_per_atom": 0.41, "unenhanced_sommerfeld_coefficient_mJ_per_K2_per_mol_of_atoms": 0.97, "density_g_per_cm3": 4.08, "volume_Å3_per_atom": 18.09, "magnetic_order": "none", "dimensions_of_bonding": 3, "is_polar": false, "nearest_neighbours_Å": {"Cu–Al": 2.45, "Zn–Al": 2.51, "Ca–Al": 3.19}, "neighbours": {"Ca": "8 Al (4 at 3.19 and 4 at 3.33 Å), 6 Cu (4 at 3.20 and 2 at 3.34 Å) and 2 Zn at 3.34 Å", "Cu1": "4 Al at 2.51 Å, 4 Zn at 2.95 Å and 4 Ca at 3.34 Å [distorted cuboctahedron]", "Cu2": "5 Al (1 at 2.45 and 4 at 2.49 Å) and 4 Ca at 3.20 Å", "Zn": "4 Al at 2.51 Å, 4 Cu at 2.95 Å and 4 Ca at 3.34 Å [distorted cuboctahedron]", "Al1 and Al2": "4 Cu at 2.49 Å, 4 Al at 2.95 Å and 4 Ca at 3.33 Å [distorted cuboctahedron]", "Al3": "3 Cu (1 at 2.45 and 2 at 2.51 Å), 2 Zn at 2.51 Å and 4 Ca at 3.19 Å"}, "lowest_mixture_of_other_formulas": [{"formula": "CaCuAl2", "space_group": "Cmcm", "share_of_atoms": 0.4, "formation_energy_eV_per_atom": -0.362, "structure_is_by_analogy": true}, {"formula": "CaCu6Al5", "space_group": "Fddd", "share_of_atoms": 0.3, "formation_energy_eV_per_atom": -0.342, "structure_is_by_analogy": true}, {"formula": "CaZn2", "space_group": "Imma", "share_of_atoms": 0.15, "formation_energy_eV_per_atom": -0.318, "structure_is_from": "the Materials Project"}, {"formula": "CaCu2Al3", "space_group": "P6/mmm", "share_of_atoms": 0.15, "formation_energy_eV_per_atom": -0.358, "structure_is_from": "Alexandria"}], "energy_above_that_mixture_meV_per_atom": 67}, "structure": {"cell": {"a": 4.169, "c": 10.411}, "sites": [["Ca", "2g", 0, 0.5, 0.2503], ["Cu", "1a", 0, 0, 0], ["Cu", "2g", 0, 0.5, 0.6302], ["Zn", "1b", 0.5, 0.5, 0], ["Al", "1c", 0.5, 0.5, 0.5], ["Al", "1d", 0, 0, 0.5], ["Al", "2g", 0, 0.5, 0.866]], "relaxed_in": "r²SCAN", "before_relaxation": {"source": "a calculated one from the Alexandria database", "space_group": "P-4m2", "cell": {"a": 4.185, "c": 10.55}, "sites": [["Ca", "2g", 0, 0.5, 0.2508], ["Cu", "1a", 0, 0, 0], ["Cu", "2g", 0, 0.5, 0.6316], ["Zn", "1b", 0.5, 0.5, 0], ["Al", "1c", 0.5, 0.5, 0.5], ["Al", "1d", 0, 0, 0.5], ["Al", "2g", 0, 0.5, 0.8645]]}}, "notes_on_the_results": {"notes": ["No lower state came from starting with parallel spins."]}, "run_times": {"relaxation_and_ground_state": ["The learned potential PET-MAD, first guess at the structure, which DFT may not use (10 atoms): 11 s on 4 vCPUs (Intel Xeon).", "r²SCAN single point, 5 runs (10 atoms): from 11 s (196 k-points, light settings) to 19 s (486 k-points) on 4 vCPUs, summing to 80 s.", "r²SCAN relaxation (10 atoms, 200 k-points, 6 steps): 43 s on 4 vCPUs (Intel Xeon).", "r²SCAN single point with band energies (10 atoms, 256 k-points, bands at 126 k-points): 10 s on 16 vCPUs (AMD EPYC).", "Together these used 12 vCPU-minutes."]}}